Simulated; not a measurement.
{"material": "amorphous SiO₂/largely crystalline HfO₂ with an oxide layer of 75% Po and 25% Ra", "family": "dipole layers between amorphous silica and largely crystalline hafnia", "design": {"dopant": "Ra", "codopant": "Po", "share": 75}, "added_cations_1e14_per_cm2": {"Po": 5.44, "Ra": 1.81}, "method": "Learned potentials made this structure. NEP89 quenched the two films, and PET-MAD relaxed them, and then, with every mass set to 25 u, melted the middle of the stack at 5000 K, held it at 3200 K for 4.5 ps, cooled it to 1400 K in 9 ps and then to 100 K, and relaxed it. r²SCAN at 500 eV (PAW, Γ point, dipole correction) then relaxed it for up to 12 steps, towards 0.12 eV/Å. Atoms tagged 0 stayed where the potentials put them, and those tagged 2 moved as one body. The undoped stacks' and crystalline oxides' values were calculated beforehand in the DFT code, with the same PAW files. A threshold shift is the vacuum step of a blank, which is the same stack with a layer of HfO₂, less this stack's.", "check_against_measurements": "This method missed its check: for six elements, differences between mean shifts were 0.32 V off, where 0.25 was allowed and predicting no change gives 0.44. That supports a large change's direction, and not its size. The other quantities are unchecked. No measured shift was compared for Po. No measured shift was compared for Ra.", "limits": "There is no silicon channel, gate metal or fixed charge, and the layer was put at the interface by hand. The potentials have no explicit long-range electrostatics. PET-MAD's energies favour large dipoles more than r²SCAN's do, so it probably exaggerates differences between layers. The slab's free faces can set its gap. The melt's height is fixed by an assumed volume for each oxide, which the added thickness mostly repeats.", "note": "This is one small glass. Its step scatters from glass to glass by 0.6 to 1.2 V, depending on the layer, so only the mean of many is a prediction. A state's shares are as the DFT code divides it among the atoms, and another division would give other shares.", "zero_of_the_shifts": "The blank only adds HfO₂ to HfO₂, which should shift nothing, yet its vacuum step lies 0.26 ± 0.05 V from that of the stack with no layer, for an unknown cause. So the zero of these shifts is unsure by about that much, and those from the blank were mostly more negative than the measured ones.", "threshold_shift_of_all_cells_V": {"mean": -1.266, "standard_error": 0.074, "cells": 126, "mean_from_the_stack_with_no_layer": -0.997}, "r2SCAN": {"vacuum_step_hafnia_less_silica_eV": -0.178, "slab_gap_eV": 2.362, "highest_filled_state_shares": {"Si": 0.0, "O": 0.96, "Hf": 0.04, "Ra": 0.0, "Po": 0.0}, "lowest_empty_state_shares": {"Si": 0.04, "O": 0.49, "Hf": 0.0, "Ra": 0.0, "Po": 0.47}, "threshold_shift_V": -2.224, "largest_force_left_eV_per_angstrom": 0.053, "dopants": {"Po": {"effective_coordination_number": 3.66, "oxygen_bond_angstrom": 2.086, "share_of_its_oxygens_on_Si": 0.43, "share_of_its_oxygens_on_Hf": 0.57}, "Ra": {"effective_coordination_number": 6.63, "oxygen_bond_angstrom": 2.831, "share_of_its_oxygens_on_Si": 0.2, "share_of_its_oxygens_on_Hf": 0.8}}, "Si_O_Si_bridges": 41, "oxygens_on_one_Si": 14, "O_O_bonds": 0}, "structure_from_the_learned_potentials": {"cell_angstrom": [10.5, 10.5, 30.0], "elements": "Si O O O O O Si Si Si O O Si O O O O Si O Si O O Si Si O O O Si O O Si O O Si Si O Si O Si O O Si Si Si O O O O O Si O O O O O O O O O Si O O O Si O Si O Si O O O Si O Hf Hf Hf O O O O O O O O O O O O Hf Hf Hf O O Hf Hf Hf O Hf Hf O Hf Hf O O O O O Hf O O O Hf Hf O Hf O O O Hf O Hf O O O O O O O O Hf O O O O O O Hf Hf Hf O Hf O O O O O Ra Po O O Po O O O O O O Po Po O O Po Ra O Po O O", "tags": "1110001011101001010110000001010001111000110010010101001010110110100101012222112221122111111211222121212111221111211122122111122222122121222111221111111111111111111111", "positions_angstrom": [[8.673, 5.826, 11.527], [9.06, 5.367, 9.99], [3.438, 8.138, 12.506], [1.648, 9.165, 5.749], [3.771, 7.743, 5.371], [7.476, 1.032, 6.012], [10.299, 7.42, 13.687], [8.667, 5.42, 8.425], [4.611, 8.588, 13.562], [8.458, 1.75, 11.559], [5.751, 4.34, 10.69], [5.131, 8.196, 6.158], [8.366, 9.504, 11.866], [7.151, 5.95, 8.305], [3.136, 3.356, 7.314], [7.982, 6.874, 18.979], [9.757, 3.975, 6.403], [8.2, 4.44, 12.179], [4.71, 3.02, 7.286], [1.13, 10.126, 15.328], [1.748, 4.28, 9.529], [0.182, 9.459, 6.365], [2.316, 7.725, 6.067], [6.136, 0.165, 8.034], [9.752, 8.157, 6.028], [8.655, 4.036, 7.591], [6.038, 0.501, 6.474], [10.293, 1.245, 13.375], [9.465, 2.635, 5.597], [1.784, 4.363, 11.158], [4.958, 1.707, 6.348], [1.26, 6.576, 5.648], [10.224, 6.617, 6.212], [3.362, 6.831, 11.563], [0.532, 8.696, 13.033], [6.083, 3.041, 14.331], [5.392, 3.127, 12.858], [5.891, 5.716, 7.316], [1.317, 1.88, 8.616], [0.708, 3.971, 7.12], [6.432, 10.348, 9.578], [4.674, 4.209, 11.897], [0.189, 0.71, 8.774], [9.818, 6.382, 7.784], [6.091, 8.575, 12.916], [0.458, 9.828, 7.941], [9.933, 0.17, 5.649], [5.852, 1.034, 10.564], [9.016, 1.282, 6.365], [0.541, 3.721, 11.951], [6.062, 6.858, 6.142], [10.4, 0.368, 10.354], [9.345, 1.273, 7.986], [4.539, 5.926, 8.208], [3.604, 7.422, 10.072], [2.402, 7.455, 7.677], [7.539, 6.979, 11.408], [9.585, 5.311, 5.474], [8.871, 0.28, 10.98], [3.192, 3.625, 11.589], [4.741, 8.423, 7.729], [9.86, 6.446, 12.447], [7.075, 8.496, 11.646], [5.104, 2.772, 8.83], [4.065, 0.843, 15.048], [5.697, 9.625, 5.652], [1.774, 3.389, 8.185], [1.994, 5.952, 11.551], [5.662, 4.224, 6.716], [4.468, 5.798, 12.23], [3.788, 7.325, 8.484], [6.187, 8.937, 10.319], [4.507, 4.472, 24.189], [8.007, 9.725, 24.207], [6.257, 1.808, 23.092], [8.007, 0.693, 22.815], [2.754, 7.426, 21.064], [5.45, 1.728, 15.077], [6.258, 8.43, 24.577], [4.508, 3.219, 22.604], [8.01, 8.474, 22.622], [3.866, 0.189, 16.501], [5.56, 4.4, 15.001], [6.255, 5.619, 24.622], [6.254, 0.374, 24.628], [2.782, 2.426, 20.964], [3.077, 5.772, 16.227], [9.393, 3.003, 12.968], [4.408, 8.726, 20.528], [5.596, 6.198, 15.801], [6.234, 9.662, 20.337], [4.507, 0.692, 22.807], [8.014, 8.566, 20.341], [10.152, 5.98, 19.293], [4.506, 9.726, 24.204], [1.006, 0.693, 22.808], [1.007, 4.474, 24.195], [5.927, 6.174, 19.308], [4.509, 8.472, 22.621], [0.932, 3.169, 20.44], [8.005, 4.472, 24.193], [0.545, 10.189, 17.877], [2.757, 0.376, 24.625], [8.163, 1.98, 18.826], [6.203, 2.048, 20.964], [6.59, 7.989, 16.447], [2.758, 7.062, 23.102], [9.753, 3.18, 24.568], [9.617, 4.363, 20.358], [6.576, 4.338, 19.871], [4.609, 3.266, 20.453], [1.186, 8.631, 20.493], [9.76, 8.432, 24.578], [7.992, 3.076, 20.475], [4.142, 5.142, 19.907], [1.481, 4.793, 19.305], [8.007, 5.948, 22.809], [9.756, 1.811, 23.096], [10.108, 4.044, 14.748], [9.758, 7.063, 23.103], [2.759, 5.621, 24.622], [2.784, 9.762, 19.984], [5.137, 5.458, 17.554], [9.776, 7.194, 20.948], [6.251, 7.21, 21.008], [2.758, 3.18, 24.56], [1.002, 3.22, 22.611], [9.758, 0.375, 24.629], [2.757, 1.809, 23.091], [8.006, 3.22, 22.607], [7.659, 5.754, 15.939], [9.757, 5.62, 24.623], [1.008, 5.945, 22.808], [9.766, 1.888, 20.959], [1.007, 8.471, 22.621], [9.663, 0.575, 19.105], [1.007, 9.727, 24.203], [6.258, 7.063, 23.101], [6.256, 3.178, 24.562], [3.196, 4.634, 18.07], [9.855, 1.859, 16.561], [7.71, 2.873, 14.37], [4.508, 5.945, 22.804], [2.757, 8.433, 24.575], [8.987, 7.83, 14.557], [6.052, 0.475, 17.997], [1.788, 4.766, 14.93], [4.036, 2.91, 18.524], [0.752, 2.01, 18.868], [8.531, 7.529, 16.595], [1.759, 3.72, 16.693], [8.29, 9.615, 18.572], [9.855, 9.726, 20.575], [9.838, 5.304, 17.386], [0.872, 7.527, 18.856], [0.856, 6.654, 14.74], [6.805, 2.783, 9.98], [8.858, 3.76, 16.376], [2.768, 1.685, 14.534], [4.214, 10.109, 13.957], [1.413, 0.077, 13.398], [2.54, 8.381, 16.922], [4.68, 7.773, 18.832], [1.316, 1.323, 16.844], [8.029, 0.066, 9.614], [4.518, 7.581, 14.805]]}, "structure_after_r2SCAN": {"cell_angstrom": [10.5, 10.5, 30.0], "elements": "Si O O O O O Si Si Si O O Si O O O O Si O Si O O Si Si O O O Si O O Si O O Si Si O Si O Si O O Si Si Si O O O O O Si O O O O O O O O O Si O O O Si O Si O Si O O O Si O Hf Hf Hf O O O O O O O O O O O O Hf Hf Hf O O Hf Hf Hf O Hf Hf O Hf Hf O O O O O Hf O O O Hf Hf O Hf O O O Hf O Hf O O O O O O O O Hf O O O O O O Hf Hf Hf O Hf O O O O O Ra Po O O Po O O O O O O Po Po O O Po Ra O Po O O", "tags": "1110001011101001010110000001010001111000110010010101001010110110100101012222112221122111111211222121212111221111211122122111122222122121222111221111111111111111111111", "positions_angstrom": [[8.708, 5.822, 11.546], [9.06, 5.369, 9.987], [3.476, 8.121, 12.511], [1.648, 9.165, 5.749], [3.771, 7.743, 5.371], [7.476, 1.032, 6.012], [10.357, 7.361, 13.734], [8.667, 5.42, 8.425], [4.632, 8.577, 13.59], [8.432, 1.804, 11.49], [5.837, 4.325, 10.652], [5.131, 8.196, 6.158], [8.366, 9.539, 11.885], [7.151, 5.95, 8.305], [3.136, 3.356, 7.314], [8.04, 6.668, 18.963], [9.757, 3.975, 6.403], [8.233, 4.427, 12.169], [4.71, 3.02, 7.286], [1.126, 10.128, 15.289], [1.749, 4.293, 9.515], [0.182, 9.459, 6.365], [2.316, 7.725, 6.067], [6.136, 0.165, 8.034], [9.752, 8.157, 6.028], [8.655, 4.036, 7.591], [6.038, 0.501, 6.474], [10.248, 1.14, 13.183], [9.465, 2.635, 5.597], [1.822, 4.357, 11.147], [4.958, 1.707, 6.348], [1.26, 6.576, 5.648], [10.224, 6.617, 6.212], [3.397, 6.824, 11.56], [0.565, 8.64, 13.043], [6.1, 3.016, 14.254], [5.442, 3.078, 12.763], [5.891, 5.716, 7.316], [1.317, 1.88, 8.616], [0.708, 3.971, 7.12], [6.456, 10.341, 9.58], [4.733, 4.199, 11.84], [0.189, 0.71, 8.774], [9.818, 6.382, 7.784], [6.105, 8.589, 12.919], [0.458, 9.828, 7.941], [9.933, 0.17, 5.649], [5.867, 1.039, 10.546], [9.016, 1.282, 6.365], [0.592, 3.702, 11.939], [6.062, 6.858, 6.142], [10.408, 0.377, 10.349], [9.345, 1.273, 7.986], [4.539, 5.926, 8.208], [3.604, 7.432, 10.067], [2.402, 7.455, 7.677], [7.591, 6.995, 11.433], [9.585, 5.311, 5.474], [8.89, 0.311, 11.006], [3.247, 3.628, 11.525], [4.741, 8.423, 7.729], [9.904, 6.406, 12.47], [7.1, 8.504, 11.664], [5.104, 2.772, 8.83], [4.038, 0.864, 15.016], [5.697, 9.625, 5.652], [1.774, 3.389, 8.185], [2.034, 5.939, 11.557], [5.662, 4.224, 6.716], [4.526, 5.789, 12.17], [3.788, 7.325, 8.484], [6.22, 8.926, 10.316], [4.555, 4.24, 24.212], [8.055, 9.493, 24.23], [6.304, 1.576, 23.116], [8.055, 0.461, 22.838], [2.799, 7.175, 21.08], [5.436, 1.735, 15.027], [6.306, 8.198, 24.6], [4.556, 2.987, 22.628], [8.058, 8.242, 22.645], [3.806, 0.245, 16.477], [5.588, 4.412, 14.86], [6.302, 5.388, 24.645], [6.301, 0.142, 24.652], [2.825, 2.196, 20.974], [3.235, 5.672, 16.226], [9.426, 2.996, 12.965], [4.443, 8.45, 20.54], [5.588, 6.115, 15.852], [6.28, 9.397, 20.352], [4.555, 0.46, 22.83], [8.048, 8.351, 20.369], [10.214, 5.759, 19.321], [4.554, 9.494, 24.227], [1.054, 0.461, 22.831], [1.054, 4.242, 24.218], [6.008, 5.928, 19.332], [4.557, 8.24, 22.644], [0.974, 2.961, 20.473], [8.053, 4.24, 24.216], [0.564, 10.08, 17.817], [2.804, 0.144, 24.648], [8.222, 1.747, 18.82], [6.239, 1.81, 20.963], [6.62, 7.888, 16.506], [2.806, 6.83, 23.125], [9.801, 2.948, 24.591], [9.649, 4.124, 20.341], [6.636, 4.1, 19.889], [4.649, 3.033, 20.488], [1.234, 8.377, 20.526], [9.808, 8.201, 24.601], [8.032, 2.822, 20.49], [4.213, 4.928, 19.949], [1.537, 4.592, 19.36], [8.055, 5.716, 22.832], [9.804, 1.579, 23.12], [10.15, 3.988, 14.71], [9.806, 6.831, 23.126], [2.806, 5.389, 24.645], [2.825, 9.5, 19.977], [5.268, 5.194, 17.561], [9.836, 6.95, 20.962], [6.307, 6.963, 21.021], [2.806, 2.949, 24.583], [1.05, 2.988, 22.634], [9.806, 0.144, 24.652], [2.805, 1.577, 23.114], [8.054, 2.988, 22.63], [7.673, 5.643, 15.955], [9.804, 5.389, 24.646], [1.056, 5.713, 22.832], [9.815, 1.655, 20.973], [1.055, 8.239, 22.644], [9.715, 0.358, 19.139], [1.055, 9.495, 24.226], [6.305, 6.831, 23.124], [6.303, 2.946, 24.585], [3.284, 4.497, 18.128], [9.936, 1.835, 16.441], [7.722, 2.823, 14.298], [4.556, 5.713, 22.827], [2.805, 8.201, 24.598], [9.077, 7.743, 14.651], [6.082, 0.225, 18.017], [1.888, 4.716, 14.974], [4.017, 2.746, 18.538], [0.759, 1.856, 18.862], [8.539, 7.383, 16.674], [1.767, 3.7, 16.703], [8.359, 9.386, 18.589], [9.922, 9.494, 20.592], [9.868, 5.15, 17.382], [0.91, 7.315, 18.853], [0.956, 6.583, 14.748], [6.816, 2.746, 9.946], [8.914, 3.656, 16.349], [2.752, 1.697, 14.466], [4.205, 10.096, 13.957], [1.398, 0.025, 13.378], [2.545, 8.308, 16.941], [4.707, 7.496, 18.833], [1.351, 1.237, 16.864], [8.048, 0.069, 9.628], [4.563, 7.561, 14.818]]}, "run_times": ["melt and quench of 2 cells with the learned potential PET-MAD, 64 runs (166 atoms): 2,063 to 6,003 s each on 4 vCPUs (AMD EPYC, Intel Xeon).", "r²SCAN relaxation, 128 runs (166 atoms): 557 to 3,109 s each on 16 vCPUs (AMD EPYC, Intel Xeon).", "HSE06 single point, 4 runs (166 atoms): 847 to 1,569 s each on 16 vCPUs (AMD EPYC, Intel Xeon)."]}